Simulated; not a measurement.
{"title": "an adsorbed MoOCl₂ taking Cl from the terrace, and leaving as MoOCl₃, on Mo(110) with 1 Cl on the cell's terrace", "sort": "a metal adatom's uptake of a ligand, and its desorption", "process": "chemical etching, by neutral molecules or atoms in a vacuum, with no ions, light or solvent", "equation": "*MoOCl₂ + *Cl → MoOCl₃(g)", "notation": "A star marks an atom or group that is bound to the metal, and (g) one molecule in the gas. The adatom is written with every ligand that touches it, whether or not that also touches the terrace.", "surface": "Mo(110), with one Mo adatom as *MoOCl₂, and 1 further Cl on the terrace in each cell (0.9 per nm²). A learned potential relaxed 240 arrangements, and DFT 3 of the lowest that have just those ligands on the adatom, a further Cl near it and a whole terrace. The lowest that kept those ligands and the terrace in DFT is used, and another form may be lower.", "series": [{"series": "A metal's adatom takes a ligand from the terrace and desorbs (the element that it takes: Cl; the atoms of that element that it already has: 2; its other ligands, which are O atoms: 1; the atoms of that element on the cell's terrace: 1)", "what_changes": "the metal and its face", "here": "Mo on Mo(110)"}, {"series": "A metal's adatom takes a ligand from the terrace and desorbs (the metal and its face: Mo on Mo(110); the atoms of that element that it already has: 2; its other ligands, which are O atoms: 1; the atoms of that element on the cell's terrace: 1)", "what_changes": "the element that it takes", "here": "Cl"}, {"series": "A metal's adatom takes a ligand from the terrace and desorbs (the metal and its face: Mo on Mo(110); the element that it takes: Cl; its other ligands, which are O atoms: 1; the atoms of that element on the cell's terrace: 1)", "what_changes": "the atoms of that element that it already has", "here": 2}, {"series": "A metal's adatom takes a ligand from the terrace and desorbs (the metal and its face: Mo on Mo(110); the element that it takes: Cl; the atoms of that element that it already has: 2; the atoms of that element on the cell's terrace: 1)", "what_changes": "its other ligands, which are O atoms", "here": 1}, {"series": "A metal's adatom takes a ligand from the terrace and desorbs (the metal and its face: Mo on Mo(110); the element that it takes: Cl; the atoms of that element that it already has: 2; its other ligands, which are O atoms: 1)", "what_changes": "the atoms of that element on the cell's terrace", "here": 1}], "method": {"slab": "The slab was cut from the bulk crystal, with 4 atomic layers. The lowest 2 are held at the bulk's places. For this record DFT relaxed all but the 32 held atoms of the slab's 69 (Mo₆₅OCl₃), in a periodic cell of 10.89 by 10.89 Å at 109° (1.12 nm²) that is 22.5 Å high.", "dft": "Plane-wave PAW DFT, with a cutoff of 540 eV (around which the plane waves fade out), a 3×3 mesh of k-points centred on Γ, Gaussian smearing of 0.2 eV and a dipole correction. Each gas is one molecule in a box, at the same cutoff. Structures were converged on r²SCAN+rVV10's own forces, to 0.03 eV/Å unless a doubt says otherwise, by our optimiser, in which a learned potential only chooses the next point. Each energy is then a single point with a search for lower electronic states, magnetic ones included. The values in rev-vdW-DF2 and RPBE are such single points on r²SCAN+rVV10's structures, and not those methods' own minima or saddles. RPBE has no dispersion term, so can put a state that dispersion binds, as it does a large adsorbed molecule, far too high.", "search": "Paths were searched with the potential PET-MAD (PET-MAD-S 1.6, learned from r²SCAN without spin), with D3(BJ) added. From 2 choices of reacting atoms it relaxed 240 poses with the bonds half made, tried to climb from 0 of them to saddles, and drove the bonds from 78 other starts, and found 0 paths. The choices were of these sorts: with Cl pulled along the terrace; with Cl pulled off the terrace. A path, or another reaction altogether, may exist. Beside those counts, a second search from 20 new starts, with another learned potential, offered DFT no further path.", "zero_point_terms": "They are harmonic, from the vibrations of 8 atoms at and around the reacting bonds, with all the others held."}, "known_errors": ["This sort of step hasn't been checked against measurements. In a related check of 14 measured bonds of H, O, Cl and I atoms to metals, r²SCAN+rVV10 overbound by a mean 12% (28% in the four with a halogen), where RPBE erred by 5%.", "In 25 such steps whose site and path were searched again, from other seeds and harder, the barrier moved by a mean 0.09 eV (16%). It fell by 0.1 to 0.2 eV in four, and rose by 0.1 to 0.5 eV in six. ", "Energies are electronic ones, extrapolated to no smearing, with no zero-point, thermal or entropy terms and no spin–orbit coupling. They hold for this slab and coverage, and the slab's size wasn't varied for this case.", "The adatom stands for one that a step edge, an ion or earlier etching has supplied, and the cost of making it isn't included. Real metals often etch through a thicker reacted layer, or as dimers and trimers, which weren't calculated."], "doubts": ["The leaving molecule has an open shell, for which semilocal DFT without spin–orbit coupling is less sure. That bears only on the energies to the gas."], "reacting_bonds": {"mechanism_searched": "The adatom binds one more Cl, which may also stay bound to the terrace. The path ends at the adsorbed MoOCl₃, if that has a minimum, and the desorption is then given only as an energy.", "bonds_to_form": ["Mo65–Cl69"], "bonds_free_to_break_or_stay": ["Mo60–Cl69", "Mo61–Cl69"]}, "outcome": "No path for this step was found, so the barrier is unknown. The search ended thus: “The search with the potential found no path.” The product is the lowest that a separate search with the potential found, relaxed by DFT.", "values": [{"quantity": "barrier", "definition": "No path was found.", "eV": null}, {"quantity": "reaction energy", "definition": "The energy of the products apart less that of the surface before the step. It's negative where the step releases energy.", "eV": {"r²SCAN+rVV10": 6.25, "rev-vdW-DF2": 5.77, "RPBE": 3.66}, "agreement": "The slab's 2 methods with dispersion agree on the sign, and span 0.48 eV, or 8% of r²SCAN+rVV10's value. RPBE, without dispersion, has the same sign as r²SCAN+rVV10.", "zero_point_term_to_add_eV": {"r²SCAN+rVV10": -0.01}}, {"quantity": "reaction energy to the lowest adsorbed product found", "definition": "The energy of the lowest adsorbed product found, less that of the surface before the step. It came from a later check, which compared the minima that DFT had already met with any new ones that a learned potential proposed and DFT relaxed. No path to it is given. In it the adatom is on 3 terrace atoms, and has O at 2.16 Å (on 3 terrace atoms), Cl at 2.45 Å (on 2 terrace atoms), Cl at 2.58 Å (on 2 terrace atoms) and Cl at 2.58 Å (on 3 terrace atoms).", "eV": {"r²SCAN+rVV10": 0.43, "rev-vdW-DF2": 0.41, "RPBE": 0.5}, "agreement": "The slab's 2 methods with dispersion agree on the sign, and span 0.02 eV, or 5% of r²SCAN+rVV10's value. RPBE, without dispersion, has the same sign as r²SCAN+rVV10."}, {"quantity": "desorption energy from the lowest adsorbed product found", "definition": "The energy of the products apart less that of this adsorbed product. No barrier to it was searched for.", "eV": {"r²SCAN+rVV10": 5.82, "rev-vdW-DF2": 5.36, "RPBE": 3.16}, "agreement": "The slab's 2 methods with dispersion agree on the sign, and span 0.46 eV, or 8% of r²SCAN+rVV10's value. RPBE, without dispersion, has the same sign as r²SCAN+rVV10."}], "states": {"about": "All of these are r²SCAN+rVV10's, unless a key names another method. An atom's number is its place in the cell, and a bonded neighbour is any atom within about 1.3 times the sum of the covalent radii, which at a saddle can be a mere contact. Energies count from the surface before the step, with any arriving gas far away. Atoms' moments are Hirshfeld's. Where a molecule has no bound empty level, its LUMO is a state of its box. A d band's centre is taken from 10 eV below the Fermi level to 5 eV above. The dipole is the whole cell's, and is positive where its positive end is on top.", "in_order": [{"state": "the surface before the step", "is": "a minimum", "energy_eV": 0.0, "lengths_Å": {"Mo65–Cl69": 4.64, "Mo60–Cl69": 2.58, "Mo61–Cl69": 2.58}, "bonded_neighbours_Å": {"Mo60": "Cl69 2.58, 10 Mo at 2.63 to 3.21", "Mo61": "Cl69 2.58, 10 Mo at 2.64 to 3.17", "Mo65": "O66 2.17, Cl67 2.37, Cl68 2.59, Mo53 2.42, Mo52 2.54, Mo56 2.65, Mo49 3.10", "Cl69": "Mo57 2.49, Mo60 2.58, Mo61 2.58"}, "bader_charges_e": {"Mo60": 0.12, "Mo61": 0.12, "Mo65": 0.7, "Cl69": -0.64}, "work_function_eV": 4.44, "d_band_centres_from_the_fermi_level_eV": {"Mo60": -0.43, "Mo61": -0.48, "Mo65": -0.45}, "dipole_e_Å": 0.23}, {"state": "the surface after the step", "is": "a minimum", "bonded_neighbours_Å": {"Mo60": "10 Mo at 2.65 to 3.14", "Mo61": "10 Mo at 2.65 to 3.15"}, "bader_charges_e": {"Mo60": -0.07, "Mo61": -0.07}, "work_function_eV": 4.74, "dipole_e_Å": 0.08}, {"state": "the leaving gas", "is": "a molecule of MoOCl₃", "lengths_Å": {"Mo65–Cl69": 2.25}, "bonded_neighbours_Å": {"Mo65": "O66 1.66, Cl68 2.25, Cl69 2.25, Cl67 2.25", "Cl69": "Mo65 2.25"}, "bader_charges_e": {"Mo65": 2.16, "Cl69": -0.48}, "moments_muB": {"molecule": 1.0, "Mo65": 0.76, "Cl68": 0.12}, "homo_lumo_gap_eV": {"r²SCAN+rVV10": 1.03}}]}, "structures": {"about": "Positions in Å of the reacting groups and the atoms that hold them, with the vacuum along +z. The minima and saddles are r²SCAN+rVV10's. The slab is periodic in its plane, so two bonded atoms may be printed a cell apart.", "the surface before the step": "Mo49 3.56 5.20 12.69; Mo52 4.56 2.54 12.64; Mo53 6.45 5.14 12.55; Mo54 5.41 7.66 12.68; Mo56 7.25 2.54 12.74; Mo57 9.03 5.20 12.64; Mo60 10.04 2.55 12.60; Mo61 0.92 5.18 12.62; Mo64 1.88 2.56 12.62; Mo65 5.72 3.86 14.47; O66 5.09 5.88 13.96; Cl67 7.34 2.34 15.30; Cl68 3.19 3.42 14.80; Cl69 10.35 4.23 14.53", "the surface after the step": "Mo49 14.52 5.13 12.59; Mo52 4.54 2.57 12.59; Mo53 6.35 5.13 12.59; Mo54 9.08 -2.57 12.59; Mo56 7.26 2.57 12.59; Mo57 9.08 5.14 12.59; Mo60 9.98 2.57 12.59; Mo61 11.80 5.13 12.59; Mo64 12.70 2.57 12.58"}, "run_times": ["search for an adatom's site with the learned potential PET-MAD and D3(BJ), 2 runs (69 atoms): 466 to 681 s each on 16 vCPUs (AMD EPYC, Intel Xeon).", "r²SCAN+rVV10 relaxation, with the learned potential PET-MAD choosing the steps, 9 runs (64 to 69 atoms): 104 to 314 s each on 16 vCPUs (AMD EPYC, AMD EPYC 9755).", "r²SCAN+rVV10 single point, with a search for lower electronic states, 9 runs (64 to 69 atoms): 497 to 1,341 s each on 16 vCPUs (AMD EPYC, AMD EPYC 9755, Intel Xeon).", "r²SCAN+rVV10 relaxations of a molecule in the DFT code, from several shapes and spins (5 atoms): 846 s on 8 vCPUs (AMD EPYC).", "search for the step's paths with the learned potential PET-MAD and D3(BJ), 2 runs (69 atoms): 2,430 to 6,821 s each on 16 vCPUs (AMD EPYC, Intel Xeon).", "starts for a second search with the learned potential PET-MAD and D3(BJ), 2 runs (69 atoms): 227 to 385 s each on 8 vCPUs (AMD EPYC).", "searches for saddles and their ends with a learned potential, and not DFT, 2 runs (69 atoms): 115 to 120 s each on one shared H100.", "search for the lowest product with the learned potential PET-MAD and D3(BJ) (69 atoms): 212 s on 16 vCPUs (AMD EPYC).", "r²SCAN+rVV10 relaxation of a molecule in the DFT code, with the learned potential PET-MAD choosing the steps, 2 runs (5 atoms): 131 to 148 s each on 8 vCPUs (AMD EPYC).", "r²SCAN+rVV10 single point of a molecule in the DFT code, with a search for lower electronic states, 2 runs (5 atoms): 76 to 108 s each on 8 vCPUs (AMD EPYC).", "rev-vdW-DF2 single point of a molecule in the DFT code, with a search for lower electronic states (5 atoms): 91 s on 8 vCPUs (Intel Xeon).", "RPBE single point of a molecule in the DFT code, with a search for lower electronic states (5 atoms): 50 s on 8 vCPUs (Intel Xeon).", "rev-vdW-DF2 single point, with a search for lower electronic states, 3 runs (64 to 69 atoms): 253 to 636 s each on 16 vCPUs (AMD EPYC, AMD EPYC 9755).", "RPBE single point, with a search for lower electronic states, 3 runs (64 to 69 atoms): 228 to 835 s each on 16 vCPUs (AMD EPYC, AMD EPYC 9755, Intel Xeon).", "r²SCAN+rVV10 force constants by finite differences in the DFT code, 2 runs (64 to 69 atoms): 572 to 2,041 s each on 16 vCPUs (Intel Xeon).", "r²SCAN+rVV10 force constants by finite differences in the DFT code (5 atoms): 232 s on 8 vCPUs (AMD EPYC)."]}